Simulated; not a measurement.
{"formula": "Cs2CrP3O10", "space_group": "P2_1/c", "property": "altermagnetism and spin splitting", "method": {"name": "r²SCAN+U (U = 1 eV on Cr)", "program": "dft", "known_error": "Its classing of a given order agreed with a second analysis for all 137 antiferromagnets in our tests, and r²SCAN overstated the largest splitting by 40% in the one metal that we set against photoemission (Yang et al., arXiv:2405.12575)."}, "notes": ["These values belong to the calculated collinear order, which may well not be the real one, and another order would have others.", "In the calculated order, spins are opposed in all of the Cr–Cr pairs at 5.15 Å and in none at 5.21 Å. The real crystal's pattern can be another.", "The remaining notes are on the crystal's structure and ground state.", "In our tests on oxides, the gap in r²SCAN with a U missed measured ones by 0.5 eV on average, and was about as often too wide as too narrow.", "r²SCAN+U can choose the wrong magnetic order, or give one to a crystal that really has none."], "caution": "Some of these results are doubtful; see the notes after them.", "values": {"is_altermagnet": true, "largest_spin_moment_within_a_sphere_μB": 2.43, "wave_type": "d", "mean_splitting_in_the_top_1_eV_of_filled_states_eV": 0.005, "mean_splitting_in_the_bottom_1_eV_of_empty_states_eV": 0.005, "largest_splitting_in_those_filled_states_eV": 0.043, "is_clearly_below_other_sorts_of_order": false, "best_other_order_less_best_altermagnet_meV_per_magnetic_atom": 0.0}, "structure": {"cell": {"a": 12.418, "b": 9.009, "c": 9.629, "beta": 95.68}, "sites": [["Cs", "4e", 0.0386, 0.1031, 0.2358], ["Cs", "4e", 0.3542, 0.1153, -0.0044], ["Cr", "4e", 0.3461, 0.6488, 0.8588], ["P", "4e", 0.1868, 0.717, 0.5695], ["P", "4e", 0.2404, 0.038, 0.5786], ["P", "4e", 0.4497, 0.5793, 0.1803], ["O", "4e", 0.0713, 0.6698, 0.5577], ["O", "4e", 0.1759, 0.1678, 0.6132], ["O", "4e", 0.1871, 0.6103, 0.127], ["O", "4e", 0.2365, 0.7205, 0.4305], ["O", "4e", 0.2592, 0.631, 0.6785], ["O", "4e", 0.2651, 0.0232, 0.4282], ["O", "4e", 0.3546, 0.0468, 0.6731], ["O", "4e", 0.4302, 0.678, 0.303], ["O", "4e", 0.4401, 0.6575, 0.0405], ["O", "4e", 0.447, 0.5059, 0.7819]], "relaxed_in": "r²SCAN+U (U = 1 eV on Cr)", "starting_structure": "a calculated one from the Materials Cloud three-dimensional crystals database, as copied in the data set Massive Atomic Diversity"}, "ground_state": {"method": "r²SCAN+U", "program": "dft", "energy_above_hull_meV_per_atom": 0, "magnetic_order": "antiferromagnetic"}, "notes_on_the_results": {"notes": ["It is an altermagnet, of d-wave type. No translation or inversion takes one spin's atoms to the other's, but a twofold screw rotation does. So the two spins' bands are split, with a sign that changes across two surfaces through Γ. Of the orders that were searched, the best that isn't an altermagnet lies within 0.5 meV per Cr of it, which is too close to rank. That compares the best order of each sort on the structure and k-points of the search's rougher runs, and so leaves out what each gains by relaxing. The two oppose about the same shares of the near pairs of spins, so a list of orders by those shares may show them as one. An order that alternates from cell to cell is no altermagnet. For each of the 7 distinct ways to double the cell, the one that is most like this order was also run, with no atom moved from this order's own relaxed structure. The lowest of those, which alternates across the (100) planes, lies within 0.5 meV per Cr of it, which is too close to rank. The energy that is given for the best other order counts the lowest of the doubled cells too.", "The splittings leave out spin–orbit coupling, and are between each band and the same band of the other spin at its k-point. A mean splitting is over a mesh of 251 k-points that is skewed to keep off the planes where symmetry allows no splitting. The largest splitting found in the top 1 eV of the filled states is 0.043 eV, between −0.80 and −0.75 eV from the valence top, at a point near k = (0.37, 0.33, 0.28). Bands are paired in order of energy, which understates a splitting where they cross. Here k is in the reciprocal axes of the conventional cell."]}, "run_times": {"this_property": ["r²SCAN+U single point with band energies (64 atoms, 36 k-points, bands at 125 k-points, spin-polarised): 4.2 min on 16 vCPUs (AMD EPYC).", "r²SCAN+U single point, 8 runs (spin-polarised): from 67 s (64 atoms, 32 k-points) to 2.6 min (128 atoms, 16 k-points) on 16 vCPUs (AMD EPYC), summing to 13 min.", "Together these used 4.7 vCPU-hours."]}}